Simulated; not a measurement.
{"step": "CH3CH2OH* → CH2CH2OH* + H*", "covered_by": "Cl*, 10 in the cell, or 8.9 a nm²", "face": "Mo(110)", "about": "Part of a network of reactions for the thermal atomic layer deposition of Mo on itself. The slab was cut from the crystal at rev-vdW-DF2's lattice (a = 3.149 Å), and is 6.7 Å thick, with its lowest 50% of atoms held. In rev-vdW-DF2's tests of this slab with Cl, CO and an adatom, a finer k-mesh than the energies' moved an energy of adsorption by up to 0.03 eV (1.5%), a wider cell (where the site was the same) by 0.02 eV (0.8%), and more held layers by 0.02 eV (0.9%), where the percentages are of those energies' mean size. ", "method": "Plane-wave PAW DFT in our DFT code. rev-vdW-DF2 made the structures and vibrations, from starts that learned potentials proposed, and r²SCAN+rVV10, optB88-vdW and RPBE are single points on those structures. optB88-vdW is close kin to rev-vdW-DF2, so their agreement shows little. RPBE has no dispersion, so it binds large fragments too weakly, to the slab and to each other. A star marks what is adsorbed. Energies are electronic, with no zero-point energy unless they say so. PET-MAD ran with D3 dispersion. The slab is Mo64, with its lowest 32 atoms held, in a cell of 1.12 nm² by 27.5 Å, with a dipole correction. Its k-mesh is 2×2 shifted for structures and 3×3 for energies, which are extrapolated from a Gaussian smearing of 0.2 eV. Each energy had a search for lower electronic states. rev-vdW-DF2's also tested for a magnet, and the other methods have spin only where it found one. In a bond or a structure the slab's atoms are marked (s) and the layer's (l), and z is from the slab's highest atom under the layer alone. Atoms count as bonded within 1.22 times the sum of their covalent radii plus 0.1 Å, and hollows of different stacking aren't told apart. Wavenumbers are with the slab held still, so by the reduced mass the stretch of a bond to one of its atoms is too low, by up to about half where that atom is much the lighter. The layer is held still too, so the stretch of a heavy atom's bond to one of its light atoms can be several times too low. The layer's copies are spectators, and whatever the equation names is added to them. Every structure has that same count, which stay whole on the slab but are arranged anew, and its energy is taken against the layer alone, as its own search arranged it, which needn't be the lowest way. What is added can squeeze the spectators into the rest of a small cell, which can cost more than on a wide face at this coverage. Only a metal atom that is added, bare or in a complex, may bond to spectators, and not if one of its ligands is their like. Any other bond to one counts as another species, and so as another step. Whether such a layer would form, or last at a process's temperature, isn't tested here. Each reactant and product is at its lowest found, in a cell of its own with the whole layer.", "the_layer_alone_in_rev-vdW-DF2": {"copies_by_their_bonds": {"Cl to 3 Mo": 10}}, "search": "The learned potential PET-MAD began 18 scans and 40 guesses with the bonds half made, tried tops in 112 further arrangements of the spectators, and refined the lowest. DFT tried 3 of its lowest paths, and a lower one may exist. Moves between sites, of the spectators too, are taken to be faster than the step.", "known_errors": ["Against 15 barriers of small molecules on Ru, Rh, Ir and NiAl, derived from measurements (three are those of functionals that match molecular beams, one of them RPBE), the mean absolute error was 0.41 eV (46% of the mean size) in rev-vdW-DF2, 0.50 (55%) in r²SCAN+rVV10, 0.35 (39%) in optB88-vdW and 0.16 (18%) in RPBE. On average rev-vdW-DF2 put the 7 from the gas 0.56 eV (77%) too low, the 5 splittings on the surface 0.29 eV (31%) too low and the 3 recombinations 0.28 eV (22%) too high. In rev-vdW-DF2, 29 differences between them of over 0.2 eV (0.87 on average) were 58% off, and 86% had the right sign. So rev-vdW-DF2 missed our pass mark (0.2 eV and 25%, with differences under 50% off and 85% right in sign). RPBE met it. Trends between faces are barely tested. No measured case had a halogen, a precursor or a large ligand, or was on Mo or a silicide.", "That check is of clean faces. Among spectators only two values were checked, water's binding among O on Ru and CO's barrier to burning among O on Rh (with 0.44 of a layer, against the measured 0.5), and the mean absolute error was 0.18 eV (20% of the mean size) in rev-vdW-DF2, 0.33 (37%) in r²SCAN+rVV10, 0.18 (21%) in optB88-vdW and 0.27 (30%) in RPBE. These are too few for a pass.", "A lower arrangement may exist. A fragment that is no step's reactant has seldom had such a start.", "Of 161 random states and tops on covered faces, a search twice as long from another seed found one lower by over 0.1 eV for 29 (18%), by 1.12 eV at most, and only a higher one for 25. It found one for 1 of the 2 that had none.", "In 14 random cases with no spin in the narrower cells, VASP's r²SCAN+rVV10 gave the saddles' heights over their two ends within 0.008 eV of this program's on average (1.0% of their mean size), and 0.04 eV at worst."], "outcome": "The top is a saddle that was converged on DFT's forces, with a negative curvature along its mode. DFT relaxations from its two sides gave the structures before and after it. Those could stop at 0.05 eV/Å, so either may be a shelf and no true minimum.", "top_above_the_reactants_eV": {"covered": {"rev-vdW-DF2": 1.75, "r²SCAN+rVV10": 1.7, "optB88-vdW": 1.9, "RPBE": 2.64, "range": "0.94 eV, 47% of their mean size (0.20 eV without RPBE)"}, "clean": {"rev-vdW-DF2": 0.63, "r²SCAN+rVV10": 0.64, "optB88-vdW": 0.71, "RPBE": 0.92}}, "top_above_the_free_molecule_eV": {"covered": {"rev-vdW-DF2": 1.49, "r²SCAN+rVV10": 1.38, "optB88-vdW": 1.55, "RPBE": 2.82, "range": "1.44 eV, 80% of their mean size (0.17 eV without RPBE)", "signs": "agree"}, "clean": {"rev-vdW-DF2": -0.29, "r²SCAN+rVV10": -0.44, "optB88-vdW": -0.25, "RPBE": 0.78}}, "top_above_the_products_eV": {"covered": {"rev-vdW-DF2": 0.75, "r²SCAN+rVV10": 0.77, "optB88-vdW": 0.78, "RPBE": 0.36, "range": "0.42 eV, 63% of their mean size (0.03 eV without RPBE)"}, "clean": {"rev-vdW-DF2": 1.19, "r²SCAN+rVV10": 1.3, "optB88-vdW": 1.19, "RPBE": 1.1}}, "reaction_energy_eV": {"covered": {"rev-vdW-DF2": 1.0, "r²SCAN+rVV10": 0.93, "optB88-vdW": 1.12, "RPBE": 2.28, "range": "1.35 eV, 101% of their mean size (0.19 eV without RPBE)", "signs": "agree"}, "clean": {"rev-vdW-DF2": -0.55, "r²SCAN+rVV10": -0.67, "optB88-vdW": -0.47, "RPBE": -0.18}}, "rise_of_the_top_from_the_clean_face_eV": {"rev-vdW-DF2": 1.79, "r²SCAN+rVV10": 1.82, "optB88-vdW": 1.8, "RPBE": 2.04, "range": "0.25 eV, 13% of their mean size (0.03 eV without RPBE)", "signs": "agree"}, "rates": {"about": "By transition-state theory, at kT/h over the highest in free energy of the top and the two sides, with no tunnelling, diffusion or count of equivalent paths. Where two fragments meet, a constant is per site, and is to be multiplied by both coverages. The adsorbate's atoms vibrate harmonically on a rigid slab, with imaginary modes and those under 50 cm⁻¹ raised to that, which understates the entropy of what is loosely bound. They leave out the layer's own vibrations and the entropy of its arrangements.", "°C": [200, 300, 400], "forward": {"rev-vdW-DF2_zero_point_change_to_the_top_eV": -0.14, "rev-vdW-DF2_prefactor_over_the_top_at_300_°C_per_s": "9.0e+10", "log10_rate_constant_per_s": {"rev-vdW-DF2": [-6.1, -3.2, -1.1], "r²SCAN+rVV10": [-5.6, -2.7, -0.7], "optB88-vdW": [-7.7, -4.5, -2.1], "RPBE": [-15.6, -11.0, -7.7], "range": [10.0, 8.3, 7.0], "range_without_RPBE": [2.1, 1.8, 1.4]}}, "backward": {"rev-vdW-DF2_zero_point_change_to_the_top_eV": -0.05, "rev-vdW-DF2_prefactor_over_the_top_at_300_°C_per_s": "1.3e+14", "log10_rate_constant_per_s": {"rev-vdW-DF2": [6.5, 8.0, 9.0], "r²SCAN+rVV10": [6.3, 7.8, 8.8], "optB88-vdW": [6.2, 7.7, 8.8], "RPBE": [10.7, 11.4, 11.9], "range": [4.5, 3.7, 3.1], "range_without_RPBE": [0.3, 0.3, 0.2]}}, "from_the_gas": {"about": "Of an ideal gas that is trapped at every collision, and then either leaves or takes this step, on 15 sites a nm². It assumes a free way to where the path begins, which may be a ready hole in the layer, so the real chance may be orders of magnitude lower.", "collisions_per_site_and_s_at_10_Pa": [12000.0, 11000.0, 10000.0], "log10_chance_per_collision_if_the_way_in_is_free": {"rev-vdW-DF2": [-19.3, -16.6, -14.7], "r²SCAN+rVV10": [-18.1, -15.6, -13.8], "optB88-vdW": [-20.0, -17.1, -15.1], "RPBE": [-33.5, -28.3, -24.6], "range": [15.4, 12.7, 10.8], "range_without_RPBE": [1.9, 1.5, 1.3]}}}, "in_rev-vdW-DF2": {"apart": {"CH3CH2OH*": "it lies clear of the slab", "CH2CH2OH*": "C to 2 Mo; H to 1 Mo; O to 1 Mo", "H*": "H to 3 Mo"}, "along_the_path": {"before": {"eV_against_the_top_on_the_structures_mesh": -1.45, "parting_C1–H3_Å": 1.1, "bonded": "it lies clear of the slab"}, "top": {"eV_against_the_top_on_the_structures_mesh": 0.0, "parting_C1–H3_Å": 1.65, "bonded": "C to 1 Mo; H to 2 Mo"}, "after": {"eV_against_the_top_on_the_structures_mesh": -0.4, "parting_C1–H3_Å": 2.45, "bonded": "C to 1 Mo; H to 3 Mo"}}, "at_the_top": {"bonds_to_the_slab_Å": {"C1–Mo(s)": [2.48], "H3–Mo(s)": [1.85, 2.08]}, "own_bonds_Å": {"C1–H2": 1.1, "C1–H4": 1.09, "C1–C5": 1.52, "C5–H6": 1.1, "C5–H7": 1.1, "C5–O8": 1.42, "O8–H9": 0.97}, "bader_charge_e": -0.35, "bader_charges_e": {"C1": -0.22, "H2": 0.02, "H3": -0.2, "H4": 0.03, "C5": 0.52, "H6": 0.0, "H7": 0.02, "O8": -1.06, "H9": 0.54}, "work_function_eV": {"the_layer_alone": 4.63, "with_it": 4.72}, "wavenumbers_cm-1": "954i 85 99 125 180 221 229 303 423 699 786 883 934 1017 1054 1120 1194 1332 1340 1376 1432 1525 2915 2950 2964 3087 3622", "to_the_nearest_spectators_Å": ["H9–Cl(l) 2.43", "H4–Cl(l) 2.47", "H6–Cl(l) 2.69"], "structure_Å": "C1 0.00 0.00 2.34; H2 0.13 1.09 2.41; H3 -0.58 -1.06 1.21; H4 0.98 -0.47 2.48; C5 -0.91 -0.48 3.47; H6 -1.95 -0.12 3.35; H7 -0.53 -0.03 4.40; O8 -0.88 -1.88 3.68; H9 -1.50 -2.31 3.06; Mo(s) -0.52 0.27 -0.07; Mo(s) 0.28 -2.24 -0.27; Cl(l) -2.61 -4.07 1.79; Cl(l) 3.31 -0.47 1.68; Cl(l) -3.77 -1.24 1.73"}}, "notes": ["CH3CH2OH* is bound differently on the clean face (O to 2 Mo), so the two faces' values are of unlike states.", "In RPBE the reactant lies above the free molecule at this structure, so barriers and rates from that state mean little there."], "run_times": ["a search for a fragment's layers with the learned potential PET-MAD (80 atoms): 1,005 s on 16 vCPUs (AMD EPYC).", "anneals by molecular dynamics, and relaxations with a learned potential, and not DFT (74 atoms): 76 s on one shared H100.", "relaxations with a learned potential, and not DFT (74 atoms): 2 s on one shared H100.", "rev-vdW-DF2 relaxation of a slab in our DFT code, 5 runs (74 atoms): 46 to 403 s each on 16 vCPUs (AMD EPYC, Intel Xeon).", "rev-vdW-DF2 single point on a slab in our DFT code, with a search for lower electronic states, 4 runs (74 to 83 atoms): 33 to 660 s each on 16 vCPUs (AMD EPYC, Intel Xeon).", "a search for a fragment's poses with the learned potential PET-MAD (73 atoms): 307 s on 16 vCPUs (AMD EPYC).", "a search for a step's saddles with the learned potential PET-MAD, 2 runs (73 to 83 atoms): 864 to 1,893 s each on 16 vCPUs (AMD EPYC).", "a search for a fragment's poses among spectators with the learned potential PET-MAD (83 atoms): 299 s on 16 vCPUs (Intel Xeon).", "rev-vdW-DF2 search for a saddle and its ends in our DFT code, with the learned potential PET-MAD choosing the steps (83 atoms): 1,434 s on 16 vCPUs (AMD EPYC).", "r²SCAN+rVV10 single point on a slab in our DFT code, with a search for lower electronic states, 2 runs (74 to 83 atoms): 185 to 606 s each on 16 vCPUs (AMD EPYC, Intel Xeon).", "optB88-vdW single point on a slab in our DFT code, with a search for lower electronic states, 2 runs (74 to 83 atoms): 51 to 213 s each on 16 vCPUs (AMD EPYC, Intel Xeon).", "RPBE single point on a slab in our DFT code, with a search for lower electronic states, 2 runs (74 to 83 atoms): 33 to 75 s each on 16 vCPUs (AMD EPYC).", "rev-vdW-DF2 force constants of an adsorbate by finite differences in our DFT code, 2 runs (83 atoms): 483 to 511 s each on 16 vCPUs (AMD EPYC)."]}